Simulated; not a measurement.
{"material": "amorphous Si₆₈Zr₁₇Al₁₅ oxide", "family": "silicate glasses and oxynitrides", "design": {"base": "Si", "second": "Al", "second_percent": 15, "third": "Zr", "third_percent": 17, "fourth": null, "fourth_percent": 0, "nitrogen": 0}, "nominal_atomic_percent": {"Al": 5.13, "O": 65.81, "Si": 23.25, "Zr": 5.81}, "method": "One cell of this glass, which learned potentials quenched from the melt and DFT then relaxed. One cell's values scatter about the glass's. Springs kept the hot anions from pairing. So fast a quench leaves more disorder than a real glass has, and the composition may really crystallise or unmix. VASP then calculated the cells in r²SCAN+rVV10 at one k-point, without spin. A cell counts as relaxed if no force is over 0.15 eV/Å. A learned potential proposes how the ions follow a strain or a field, and directions in which it slides are pinned. That can leave one cell's modulus a fifth too high. The moduli are Voigt's averages, an upper bound. Neighbours are counted within 1.32 times the cation's usual distance to its three nearest anions, and their means are over the cations. The mean bond length averages each kind of bond's median. The formation energy is from the elements' crystals and molecules, whose runs had their own cutoff and k-meshes, with no correction. The electrons' responses are plain r²SCAN's. The spectrum is of independent electrons on a finer mesh, with the empty bands raised by HSE06's shift. Tauc's line is fitted where α is 30,000 to 200,000 per cm, and no gap is given where it ends well below the cells' lowest transitions. The index is at 633 nm, from ε∞ in a finite field, with that spectrum's dispersion.", "check_against_measurements": {"summary": "Against measurements on dense films and bulk glasses of oxides and oxynitrides, this method's mean error, and its root-mean-square error in a change, were: density 1% low and 5% (45 cases); Young's modulus 18% low and 21% (29 cases); index 1% high and 3% (34 cases); dielectric constant κ 3% low and 37% (76 cases); Tauc gap 13% low and 23% (31 cases, and 1 with no value). Over amorphous materials of all sorts, they were 1% high and 2% for 50 bond lengths, and 1% high and 13% for 53 coordination numbers. No formation energy or thermal conductivity was compared.", "properties": {"density": {"bar": "met", "least_change_taken_as_resolved": "12%"}, "Young's modulus": {"bar": "missed, with an error in a change of 21% (23% among films), against a bar of 11% and 64% for predicting no change", "least_change_taken_as_resolved": "26%"}, "refractive index": {"bar": "missed, with an error in a change of 4.1% among films, against a bar of 3.5% and 19% for predicting no change", "least_change_taken_as_resolved": "7%"}, "dielectric constant κ": {"bar": "missed, with an error in a change of 37% (45% among films), against a bar of 15% and 90% for predicting no change", "least_change_taken_as_resolved": "57%"}, "Tauc gap": {"bar": "missed, with an error in a change of 23%, against a bar of 9% and 39% for predicting no change", "least_change_taken_as_resolved": "26%"}, "mean bond length": {"bar": "missed, with an error in a change of 2.7% among films, against a bar of 2% and 22% for predicting no change", "least_change_taken_as_resolved": "4%"}, "mean coordination number": {"bar": "missed, with an error in a change of 13% (15% among films), against a bar of 10% and 69% for predicting no change", "least_change_taken_as_resolved": "17%"}}}, "atoms_in_the_cell": {"Al": 4, "O": 64, "Si": 23, "Zr": 6}, "density_g_per_cm3": 2.724, "youngs_modulus_gpa": 68.033, "mean_coordination": 4.333, "mean_bond_length_angstrom": 1.746, "formation_energy_ev_per_atom": -3.104, "static_dielectric_constant": 5.406, "refractive_index": 1.58, "tauc_gap_ev": 6.218, "bulk_modulus_gpa": 38.025, "shear_modulus_gpa": 28.305, "electronic_dielectric_constant": 2.455, "hse06_gap_between_levels_at_gamma_ev": 5.74, "failures": [], "structure_from_the_learned_potential": {"cubic_cell_side_angstrom": 11.241, "positions_angstrom": {"Al": [[0.48, 4.618, 4.315], [3.204, 6.978, 9.988], [3.061, 3.593, 5.59], [7.675, 4.938, 9.956]], "O": [[2.043, 3.704, 9.671], [11.155, 5.272, 7.721], [10.773, 0.089, 4.186], [8.819, 9.453, 8.408], [8.387, 6.293, 10.696], [3.019, 10.453, 1.347], [7.529, 4.952, 8.17], [7.854, 1.274, 9.104], [6.089, 10.251, 4.634], [4.785, 4.08, 1.597], [4.602, 8.469, 1.832], [0.507, 2.342, 8.013], [1.492, 6.714, 10.423], [10.912, 5.253, 0.548], [6.869, 0.408, 6.791], [11.108, 2.741, 10.923], [6.119, 4.21, 3.856], [4.402, 6.125, 3.185], [8.441, 9.429, 3.69], [6.399, 7.809, 3.542], [11.215, 6.115, 5.24], [10.72, 7.962, 3.418], [3.215, 4.924, 6.822], [3.821, 5.854, 11.185], [8.897, 5.228, 6.126], [6.784, 7.764, 8.626], [9.262, 2.928, 7.443], [7.774, 8.862, 10.78], [5.844, 1.628, 4.666], [1.304, 9.45, 4.779], [10.592, 3.561, 3.608], [1.311, 5.631, 3.116], [1.319, 3.759, 5.598], [5.09, 1.263, 8.52], [0.225, 8.794, 8.278], [2.224, 1.43, 11.153], [10.191, 10.047, 1.921], [6.999, 3.412, 6.134], [9.599, 7.355, 7.149], [0.965, 10.38, 11.004], [0.913, 0.587, 1.996], [7.428, 8.335, 5.836], [6.416, 10.335, 9.064], [4.317, 0.167, 6.289], [5.198, 6.553, 6.439], [3.606, 3.692, 3.997], [10.275, 8.103, 10.881], [2.069, 7.881, 1.915], [3.234, 2.463, 6.917], [0.878, 0.28, 6.376], [10.246, 9.717, 6.152], [8.163, 2.652, 3.853], [6.064, 6.366, 1.248], [2.693, 7.162, 5.564], [1.931, 3.817, 1.019], [9.696, 1.374, 2.232], [9.062, 3.664, 1.482], [2.473, 0.478, 8.349], [9.049, 3.779, 10.162], [8.743, 7.774, 1.701], [3.352, 7.03, 8.277], [6.112, 4.56, 10.551], [10.863, 0.278, 8.783], [3.133, 8.573, 10.781]], "Si": [[1.794, 0.094, 0.74], [5.395, 7.218, 2.457], [7.08, 8.988, 4.41], [5.784, 0.275, 5.578], [3.592, 6.538, 6.745], [10.05, 8.909, 7.52], [3.198, 8.854, 1.156], [1.586, 2.897, 10.998], [3.78, 1.073, 7.547], [9.545, 8.767, 2.698], [10.308, 6.014, 6.563], [9.406, 2.837, 2.847], [8.201, 4.01, 6.999], [7.451, 9.119, 9.232], [5.225, 5.177, 0.47], [8.774, 7.694, 0.093], [6.784, 2.943, 4.589], [0.213, 10.469, 5.354], [0.914, 0.748, 7.903], [4.686, 4.505, 3.16], [6.575, 0.56, 8.397], [10.037, 3.958, 0.234], [10.709, 0.185, 2.583]], "Zr": [[7.036, 6.822, 6.97], [9.731, 1.951, 9.073], [0.72, 8.62, 10.172], [1.527, 5.733, 1.073], [1.347, 7.6, 4.037], [1.489, 4.074, 7.792]]}}, "structure_relaxed_by_dft": {"cubic_cell_side_angstrom": 11.233, "positions_angstrom": {"Al": [[0.481, 4.627, 4.305], [3.208, 6.978, 9.978], [3.034, 3.575, 5.582], [7.679, 4.925, 9.94]], "O": [[2.045, 3.715, 9.679], [11.138, 5.267, 7.728], [10.754, 0.089, 4.177], [8.806, 9.446, 8.406], [8.39, 6.279, 10.68], [3.03, 10.459, 1.356], [7.55, 4.938, 8.162], [7.83, 1.286, 9.09], [6.072, 10.232, 4.623], [4.782, 4.076, 1.592], [4.615, 8.467, 1.833], [0.511, 2.343, 8.021], [1.498, 6.716, 10.41], [10.915, 5.263, 0.531], [6.857, 0.391, 6.779], [11.111, 2.741, 10.944], [6.096, 4.211, 3.861], [4.382, 6.121, 3.175], [8.432, 9.416, 3.683], [6.397, 7.783, 3.558], [11.214, 6.126, 5.237], [10.723, 7.968, 3.415], [3.214, 4.911, 6.804], [3.824, 5.859, 11.179], [8.905, 5.211, 6.109], [6.777, 7.743, 8.617], [9.269, 2.911, 7.431], [7.766, 8.847, 10.777], [5.836, 1.623, 4.661], [1.304, 9.45, 4.791], [10.585, 3.571, 3.597], [1.32, 5.64, 3.113], [1.296, 3.766, 5.6], [5.078, 1.266, 8.502], [0.228, 8.79, 8.254], [2.234, 1.436, 11.151], [10.17, 10.044, 1.906], [6.992, 3.411, 6.131], [9.583, 7.345, 7.143], [0.972, 10.371, 11.004], [0.908, 0.59, 1.997], [7.431, 8.336, 5.846], [6.402, 10.322, 9.058], [4.299, 0.153, 6.278], [5.205, 6.533, 6.428], [3.58, 3.69, 3.99], [10.274, 8.098, 10.863], [2.076, 7.895, 1.912], [3.206, 2.449, 6.91], [0.855, 0.292, 6.38], [10.219, 9.715, 6.145], [8.151, 2.666, 3.85], [6.069, 6.354, 1.253], [2.703, 7.158, 5.558], [1.938, 3.826, 1.041], [9.682, 1.384, 2.226], [9.049, 3.678, 1.476], [2.469, 0.457, 8.349], [9.053, 3.77, 10.151], [8.754, 7.748, 1.699], [3.347, 7.02, 8.267], [6.113, 4.558, 10.533], [10.861, 0.275, 8.809], [3.145, 8.572, 10.774]], "Si": [[1.801, 0.102, 0.745], [5.395, 7.208, 2.461], [7.076, 8.975, 4.413], [5.768, 0.266, 5.567], [3.598, 6.523, 6.739], [10.031, 8.901, 7.511], [3.211, 8.86, 1.157], [1.592, 2.905, 11.008], [3.765, 1.061, 7.539], [9.54, 8.759, 2.692], [10.305, 6.008, 6.559], [9.392, 2.849, 2.842], [8.208, 3.994, 6.988], [7.437, 9.103, 9.227], [5.227, 5.17, 0.465], [8.776, 7.679, 0.089], [6.769, 2.943, 4.586], [0.201, 10.468, 5.356], [0.91, 0.747, 7.912], [4.665, 4.498, 3.154], [6.558, 0.556, 8.385], [10.039, 3.963, 0.233], [10.69, 0.189, 2.575]], "Zr": [[7.046, 6.804, 6.958], [9.714, 1.939, 9.077], [0.727, 8.622, 10.152], [1.537, 5.745, 1.072], [1.362, 7.607, 4.041], [1.492, 4.074, 7.798]]}}, "run_times": ["melt and quench on the learned potential PET-MAD-S 1.6 (with VASP's single points, to correct its pressure), 6 runs (97 to 102 atoms): 3,401 to 4,935 s each on 4 vCPUs (AMD EPYC, Intel Xeon).", "r²SCAN+rVV10 relaxation in VASP, 6 runs (97 to 102 atoms): 303 to 1,247 s each on 16 vCPUs (AMD EPYC, Intel Xeon).", "r²SCAN response to a field in VASP, 4 runs (97 to 102 atoms): 1,449 to 2,244 s each on 16 vCPUs (AMD EPYC).", "r²SCAN response to a field in VASP (again, by damped steps, as the Born charges had missed their sum rule), 2 runs (99 to 102 atoms): 2,628 to 2,965 s each on 16 vCPUs (AMD EPYC).", "r²SCAN+rVV10 force constants in VASP, 4 runs (97 to 102 atoms): 487 to 891 s each on 16 vCPUs (AMD EPYC, Intel Xeon).", "r²SCAN+rVV10 elastic constants in VASP, 6 runs (97 to 102 atoms): 747 to 1,205 s each on 16 vCPUs (AMD EPYC).", "HSE06 levels in VASP, 4 runs (97 to 102 atoms): 120 to 283 s each on 16 vCPUs (AMD EPYC, Intel Xeon).", "r²SCAN optical spectrum in VASP, 4 runs (97 to 102 atoms): 416 to 717 s each on 16 vCPUs (AMD EPYC, Intel Xeon)."]}